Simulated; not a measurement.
{"formula": "Rb4NaF6", "space_group": "R-3c", "property": "orbital make-up of the electronic states", "method": {"name": "r²SCAN, with Löwdin's projections of the states", "program": "our DFT code", "known_error": "In our tests on 61 crystals, our DFT code and VASP agreed within 0.05 eV on a centre and 1 point on a share nine times in ten, but another choice of orbitals often changes a share by 10 to 60% of itself, and typically moves a centre by 0.1 eV, or by 0.3 for an early metal's d and 0.7 for a metal's p."}, "notes": ["Our DFT code projects the states on free atoms' orbitals, made orthogonal by Löwdin's method, and our own script averages over energy, so counts and shares are approximate.", "A shell's centre is the mean energy of the middle 80% of its filled states, over all its element's atoms, and its marks are the means around their 10% and 90% points. Its count includes its share of the bonds, so a formally empty shell has one too.", "What a shell has below the lowest energy that is counted, as in the 2s bands of N, O and F, is left out, so its count can be short.", "Energies are from the Fermi level, and states are counted down to −12 eV, or −17 for Rb 4p. A shell may have gaps between its marks, so its centre is a mean and needn't be a level. Weight in a distant band can pull a mark far out, and the centre too.", "Densities of states are of both spins, and are converged to about 5%, except beside narrow peaks and in dips. Those at the Fermi level are averaged over about 0.1 eV, so beside a steep edge they take in its tail.", "The empty d shell of Rb isn't projected on, though those of Ca, Sr and Ba are. So the other atoms' figures take in part of that weight, and can read up to about a fifth higher than they would beside one of those three.", "The rest of the states lies in shells that aren't named, such as most elements' outer s, or in no orbital, as between the atoms. Most metals' empty p shells aren't projected on, so their neighbours' counts and shares take in part of that weight.", "These states are calculated without spin–orbit coupling, which would split Rb 4p.", "The remaining notes are on the crystal's structure and ground state.", "r²SCAN can give a metal moments that are too large, or that the real one lacks, and can choose the wrong order."], "caution": "The crystal's structure or ground state is in some doubt; see the notes after the results.", "values": {"filled_shells": {"Rb 4p": {"electrons_per_atom": 6.0, "centre_eV": -7.1, "lower_mark_eV": -7.5, "upper_mark_eV": -6.9}, "F 2p": {"electrons_per_atom": 5.7, "centre_eV": -0.69, "lower_mark_eV": -1.2, "upper_mark_eV": -0.3}}, "states_at_the_fermi_level_per_eV_per_atom": 1.03, "mean_states_per_eV_per_atom_in_ranges_from_the_fermi_level": {"−1.5 to 0 eV": 2.08, "−0.3 to 0 eV": 0.86, "0 to 0.3 eV": 0.3, "0 to 1.5 eV": 0.06}, "shares_at_the_fermi_level_percent": {"F 2p": 98, "the rest": 2}, "states_at_the_fermi_level_per_eV_per_atom_of_its_element": {"F 2p": 1.84}}, "structure": {"cell": {"a": 10.479, "c": 13.529}, "sites": [["Rb", "6a", 0, 0, 0.25], ["Rb", "18e", 0.3702, 0, 0.25], ["Na", "6b", 0, 0, 0], ["F", "36f", 0.0201, 0.1862, 0.3991]], "relaxed_in": "r²SCAN", "starting_structure": "a calculated one from the Alexandria database"}, "ground_state": {"method": "r²SCAN", "program": "our DFT code", "energy_above_hull_meV_per_atom": 46, "magnetic_order": "ferromagnetic", "kind_of_order_is_decided_in_this_method": false}, "notes_on_the_results": {"notes": ["Within 1.5 eV of the Fermi level the density of states, per eV and atom and averaged over about 0.1 eV, is highest (4.62) at −0.55 eV. It stays above half of that from −0.93 to −0.33 eV. Within 1.5 eV of the Fermi level it is lowest (0.000) at the upper end of that range.", "The remaining notes are on the crystal's structure and ground state.", "The magnetic order is undecided, since the lowest states are too close to rank with confidence.", "The ground state's Fermi level lies less than 0.1 eV below a gap of about 6.8 eV, with 2 holes between them for every 22 atoms. The crystal's carriers and moments are those of holes in its anions' p bands. A functional without exact exchange spreads such holes too far, and so can a hybrid on the same symmetric structure. A real crystal would probably trap them, on single anions or in bonds between two, and not be a magnetic metal."]}, "run_times": {"this_property": ["Our DFT code, r²SCAN single point with density of states (22 atoms, 5×5×5 k-mesh, 9×9×9 k-mesh for the density of states, spin-polarised): 84 s on 16 vCPUs (Intel Xeon)."]}}